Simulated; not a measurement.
{"series": "recombinative desorption, as the crystal changes (reaction: H* + H* → H₂(g); face: (001)-2×1; cover of the other sites: none; site: neighbouring atoms of two dimers in one row; a guest atom: with one P atom as the first atom's partner in its dimer)", "what_changes": "the crystal", "about": "These values are gathered from the members' own records, and the series may have further members that aren't given here. A pair of members is compared in the methods that have both. The methods disagree on it if two put it in opposite orders, each by more than any stated margin, and it's otherwise too close to tell if one is within that margin. Signs are counted likewise. A percentage is null where the mean size is within the margin. Agreement between methods doesn't show that they're right.", "quantities": [{"quantity": "the barrier from the lowest earlier minimum on the surface to the saddle, in eV", "methods_and_checks": ["Plane-wave PAW DFT on slabs in the DFT code, with no zero-point terms. A learned potential proposed the structures, r²SCAN+rVV10 converged them, and any other method is a single point on those. This sort of step missed our check against measurements. Against 6 measured barriers to the desorption of H₂ from Si, Ge and diamond, and of HCl and HBr from Ge, with zero-point terms added and the lowest of our mechanisms for each, r²SCAN+rVV10 was off by 0.33 eV on average (15% of their mean size), and too high in 4. On the same structures the error was 0.34 eV (15%) in HSE06-D3(BJ), 0.43 eV (19%) in rev-vdW-DF2, 0.49 eV (21%) in RPBE. Of 8 differences over 0.3 eV between those cases, r²SCAN+rVV10 had the right sign in 8, and was off by 0.63 eV (39%) on average. Most of the references rest on desorption peaks with an assumed prefactor, and are uncertain by about 15%. The largest misses, on diamond, are each for one mechanism. RPBE has no dispersion term, so can put a state that dispersion binds, as it does a large adsorbed molecule, far too high. The methods' agreement is therefore also counted without it."], "members": [{"member": "Ge, at neighbouring atoms of two dimers in one row (Ge–H and Ge–H)", "r²SCAN+rVV10": 1.63, "HSE06-D3(BJ)": 1.71, "rev-vdW-DF2": 1.33, "RPBE": 1.39}, {"member": "Si, at neighbouring atoms of two dimers in one row (Si–H and Si–H)", "note": "Its own record lists a doubt. In one of its states a bare dimer is flat, and the methods disagree on what that costs.", "r²SCAN+rVV10": 2.26, "HSE06-D3(BJ)": 2.23, "rev-vdW-DF2": 1.99, "RPBE": 2.04}], "agreement": {"margin": 0.03, "all methods but RPBE": {"on_each_member's_sign": {"agree": 2, "disagree": 0}, "on_each_pair's_order": {"agree": 1, "disagree": 0}}, "all methods": {"on_each_member's_sign": {"agree": 2, "disagree": 0}, "on_each_pair's_order": {"agree": 1, "disagree": 0}}, "HSE06-D3(BJ) against r²SCAN+rVV10": {"on_each_member's_sign": {"agree": 2, "disagree": 0}, "on_each_pair's_order": {"agree": 1, "disagree": 0}, "mean_difference": 0.025, "mean_absolute_difference_as_percent_of_the_mean_size": 2.8, "mean_absolute_difference_in_changes_between_members_as_percent_of_their_mean_size": 17.5}, "rev-vdW-DF2 against r²SCAN+rVV10": {"on_each_member's_sign": {"agree": 2, "disagree": 0}, "on_each_pair's_order": {"agree": 1, "disagree": 0}, "mean_difference": -0.285, "mean_absolute_difference_as_percent_of_the_mean_size": 14.7, "mean_absolute_difference_in_changes_between_members_as_percent_of_their_mean_size": 4.8}, "RPBE against r²SCAN+rVV10": {"on_each_member's_sign": {"agree": 2, "disagree": 0}, "on_each_pair's_order": {"agree": 1, "disagree": 0}, "mean_difference": -0.23, "mean_absolute_difference_as_percent_of_the_mean_size": 11.8, "mean_absolute_difference_in_changes_between_members_as_percent_of_their_mean_size": 3.2}}}, {"quantity": "the largest rise on the whole way from the reactants to the products, any desorption included, in eV", "methods_and_checks": ["Plane-wave PAW DFT on slabs in the DFT code, with no zero-point terms. A learned potential proposed the structures, r²SCAN+rVV10 converged them, and any other method is a single point on those. This sort of step missed our check against measurements. Against 6 measured barriers to the desorption of H₂ from Si, Ge and diamond, and of HCl and HBr from Ge, with zero-point terms added and the lowest of our mechanisms for each, r²SCAN+rVV10 was off by 0.33 eV on average (15% of their mean size), and too high in 4. On the same structures the error was 0.34 eV (15%) in HSE06-D3(BJ), 0.43 eV (19%) in rev-vdW-DF2, 0.49 eV (21%) in RPBE. Of 8 differences over 0.3 eV between those cases, r²SCAN+rVV10 had the right sign in 8, and was off by 0.63 eV (39%) on average. Most of the references rest on desorption peaks with an assumed prefactor, and are uncertain by about 15%. The largest misses, on diamond, are each for one mechanism. RPBE has no dispersion term, so can put a state that dispersion binds, as it does a large adsorbed molecule, far too high. The methods' agreement is therefore also counted without it."], "members": [{"member": "Ge, at neighbouring atoms of two dimers in one row (Ge–H and Ge–H)", "r²SCAN+rVV10": 1.63, "HSE06-D3(BJ)": 1.71, "rev-vdW-DF2": 1.33, "RPBE": 1.39}, {"member": "Si, at neighbouring atoms of two dimers in one row (Si–H and Si–H)", "note": "Its own record lists a doubt. In one of its states a bare dimer is flat, and the methods disagree on what that costs.", "r²SCAN+rVV10": 2.26, "HSE06-D3(BJ)": 2.23, "rev-vdW-DF2": 1.99, "RPBE": 2.04}], "agreement": {"margin": 0.03, "all methods but RPBE": {"on_each_member's_sign": {"agree": 2, "disagree": 0}, "on_each_pair's_order": {"agree": 1, "disagree": 0}}, "all methods": {"on_each_member's_sign": {"agree": 2, "disagree": 0}, "on_each_pair's_order": {"agree": 1, "disagree": 0}}, "HSE06-D3(BJ) against r²SCAN+rVV10": {"on_each_member's_sign": {"agree": 2, "disagree": 0}, "on_each_pair's_order": {"agree": 1, "disagree": 0}, "mean_difference": 0.025, "mean_absolute_difference_as_percent_of_the_mean_size": 2.8, "mean_absolute_difference_in_changes_between_members_as_percent_of_their_mean_size": 17.5}, "rev-vdW-DF2 against r²SCAN+rVV10": {"on_each_member's_sign": {"agree": 2, "disagree": 0}, "on_each_pair's_order": {"agree": 1, "disagree": 0}, "mean_difference": -0.285, "mean_absolute_difference_as_percent_of_the_mean_size": 14.7, "mean_absolute_difference_in_changes_between_members_as_percent_of_their_mean_size": 4.8}, "RPBE against r²SCAN+rVV10": {"on_each_member's_sign": {"agree": 2, "disagree": 0}, "on_each_pair's_order": {"agree": 1, "disagree": 0}, "mean_difference": -0.23, "mean_absolute_difference_as_percent_of_the_mean_size": 11.8, "mean_absolute_difference_in_changes_between_members_as_percent_of_their_mean_size": 3.2}}}, {"quantity": "the reaction energy, in eV", "methods_and_checks": ["Plane-wave PAW DFT on slabs in the DFT code, with no zero-point terms. A learned potential proposed the structures, r²SCAN+rVV10 converged them, and any other method is a single point on those. This sort of step missed our check against measurements. Against 6 measured barriers to the desorption of H₂ from Si, Ge and diamond, and of HCl and HBr from Ge, with zero-point terms added and the lowest of our mechanisms for each, r²SCAN+rVV10 was off by 0.33 eV on average (15% of their mean size), and too high in 4. On the same structures the error was 0.34 eV (15%) in HSE06-D3(BJ), 0.43 eV (19%) in rev-vdW-DF2, 0.49 eV (21%) in RPBE. Of 8 differences over 0.3 eV between those cases, r²SCAN+rVV10 had the right sign in 8, and was off by 0.63 eV (39%) on average. Most of the references rest on desorption peaks with an assumed prefactor, and are uncertain by about 15%. The largest misses, on diamond, are each for one mechanism. RPBE has no dispersion term, so can put a state that dispersion binds, as it does a large adsorbed molecule, far too high. The methods' agreement is therefore also counted without it."], "members": [{"member": "Ge, at neighbouring atoms of two dimers in one row (Ge–H and Ge–H)", "note": "The program warned of one of its states in HSE06-D3(BJ).", "r²SCAN+rVV10": 1.39, "HSE06-D3(BJ)": 1.41, "rev-vdW-DF2": 0.94, "RPBE": 0.89}, {"member": "Si, at neighbouring atoms of two dimers in one row (Si–H and Si–H)", "note": "Its own record lists a doubt. In one of its states a bare dimer is flat, and the methods disagree on what that costs.", "r²SCAN+rVV10": 2.12, "HSE06-D3(BJ)": 2.09, "rev-vdW-DF2": 1.85, "RPBE": 1.73}], "agreement": {"margin": 0.03, "all methods but RPBE": {"on_each_member's_sign": {"agree": 2, "disagree": 0}, "on_each_pair's_order": {"agree": 1, "disagree": 0}}, "all methods": {"on_each_member's_sign": {"agree": 2, "disagree": 0}, "on_each_pair's_order": {"agree": 1, "disagree": 0}}, "HSE06-D3(BJ) against r²SCAN+rVV10": {"on_each_member's_sign": {"agree": 2, "disagree": 0}, "on_each_pair's_order": {"agree": 1, "disagree": 0}, "mean_difference": -0.005, "mean_absolute_difference_as_percent_of_the_mean_size": 1.4, "mean_absolute_difference_in_changes_between_members_as_percent_of_their_mean_size": 6.8}, "rev-vdW-DF2 against r²SCAN+rVV10": {"on_each_member's_sign": {"agree": 2, "disagree": 0}, "on_each_pair's_order": {"agree": 1, "disagree": 0}, "mean_difference": -0.36, "mean_absolute_difference_as_percent_of_the_mean_size": 20.5, "mean_absolute_difference_in_changes_between_members_as_percent_of_their_mean_size": 24.7}, "RPBE against r²SCAN+rVV10": {"on_each_member's_sign": {"agree": 2, "disagree": 0}, "on_each_pair's_order": {"agree": 1, "disagree": 0}, "mean_difference": -0.445, "mean_absolute_difference_as_percent_of_the_mean_size": 25.4, "mean_absolute_difference_in_changes_between_members_as_percent_of_their_mean_size": 15.1}}}]}